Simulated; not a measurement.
{"formula": "ZnSnP2", "space_group": "I-42d", "property": "the elastic constants, and the bulk, shear and Young's moduli", "method": {"name": "small strains, starting from the crystal as relaxed in BLYP", "program": "our DFT code", "run_in": "BLYP", "as_run": ["Our DFT code strained the relaxed crystal, in BLYP."], "in_general": "The cell is strained slightly along each independent direction, its atoms are relaxed, and the elastic constants are read from the stresses, in the ground state's own method and magnetic order. The moduli are Hill's means for a dense polycrystal at 0 K. They say how a perfect crystal gives at first, and nothing of when it yields or breaks. Our DFT code, VASP or ABINIT gives the forces and stresses, and our own scripts fit the constants to them. Outside our DFT code they also relax the atoms, and they correct VASP's stress for its cutoff."}, "notes": ["Our DFT code strained the relaxed crystal, in BLYP."], "structure": {"cell": {"a": 5.815, "c": 11.657}, "sites": [["Zn", "4a", 0, 0, 0], ["Sn", "4b", 0, 0, 0.5], ["P", "8d", 0.2292, 0.25, 0.125]], "relaxed_in": "BLYP", "starting_structure": "a calculated one from the Materials Project"}, "values": {"bulk_modulus_in_GPa": 54, "shear_modulus_in_GPa": 37, "Young's_modulus_in_GPa": 90}, "notes_on_the_results": {"notes": ["Elastic constants in GPa (atoms relaxed under strains of about 1%, x along a and y in the plane of a and b): C₁₁ = 87.7, C₁₂ = 36.7, C₁₃ = 36.7, C₃₃ = 89.4, C₄₄ = 46.9, C₆₆ = 46.6.", "A polycrystal, by Hill's mean: bulk modulus 53.9 GPa, shear modulus 36.9 GPa, Young's modulus 90.0 GPa, Poisson's ratio 0.22."]}, "run_times": {"this_calculation": ["Our DFT code, BLYP relaxation in a fixed cell for the elastic constants, 4 runs (8 atoms, 12×12×12 k-mesh): from 59 s (7 steps) to 1.8 min (6 steps) on 16 vCPUs, summing to 5.1 min."]}}